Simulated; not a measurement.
{"formula": "CaNiGa4", "space_group": "Cmcm", "property": "electric field gradients and quadrupole couplings", "method": {"name": "r²SCAN", "program": "our DFT code", "known_error": "In our tests on 74 crystals, 83 quadrupole couplings of various elements lay typically 10% from the measured ones, and within 25% four times in five, though small ones can be far off."}, "notes": ["The gradients are for atoms at rest. Vzz is the tensor's principal value of largest size. A coupling is the size of eQVzz/h, for the isotope's tabulated quadrupole moment Q (Stone, IAEA, INDC(NDS)-0833, 2021). A site's number counts its element's sites in the structure's order.", "The gradient at Ni is less sure than the known error says. In our repeats of gradients over 0.3 × 10²¹ V/m² that passed our other checks, our DFT code's and VASP's sizes differed by over a quarter at 17 of 48 sites of Ni and 12 of 44 of Ir, against 4% of all others."], "caution": "Some of these results are doubtful; see the notes after them.", "values": {"sites": {"Ca": {"Vzz_1e21_V_per_m2": 1.79, "asymmetry": 0.1, "isotope": "43Ca", "quadrupole_coupling_size_MHz": 1.77, "highest_NQR_line_MHz": 0.378}, "Ni": {"Vzz_1e21_V_per_m2": -1.44, "asymmetry": 0.3, "isotope": "61Ni", "quadrupole_coupling_size_MHz": 5.65, "highest_NQR_line_MHz": 2.86}, "Ga1": {"Vzz_1e21_V_per_m2": -4.11, "asymmetry": 0.89, "Vzz_axis": "at 74° to its shortest bond (to Ga)", "isotope": "69Ga", "quadrupole_coupling_size_MHz": 17.0, "highest_NQR_line_MHz": 9.54}, "Ga2": {"Vzz_1e21_V_per_m2": -10.0, "asymmetry": 0.01, "Vzz_axis": "along b (towards a neighbouring Ni)", "isotope": "69Ga", "quadrupole_coupling_size_MHz": 41.5, "highest_NQR_line_MHz": 20.7}, "Ga3": {"Vzz_1e21_V_per_m2": 6.4, "asymmetry": 0.75, "Vzz_axis": "along b", "isotope": "69Ga", "quadrupole_coupling_size_MHz": 26.5, "highest_NQR_line_MHz": 14.4}}}, "structure": {"cell": {"a": 4.073, "b": 15.355, "c": 6.578}, "sites": [["Ca", "4c", 0, 0.3785, 0.25], ["Ni", "4c", 0, 0.7234, 0.25], ["Ga", "4a", 0, 0, 0], ["Ga", "4c", 0, 0.5716, 0.25], ["Ga", "8f", 0, 0.1876, 0.0526]], "relaxed_in": "r²SCAN", "starting_structure": "a calculated one from the Open Quantum Materials Database"}, "ground_state": {"method": "r²SCAN", "program": "our DFT code", "energy_above_hull_meV_per_atom": 42, "magnetic_order": "none"}, "notes_on_the_results": {"notes": ["By Löwdin's projections, Ga1's p orbital along the axis of Vzz holds 0.74 electrons, and the two across it 0.64 each on average; Ga2's p orbital along the axis of Vzz holds 0.80 electrons, and the two across it 0.62 each on average; Ga3's p orbital along the axis of Vzz holds 0.68 electrons, and the two across it 0.80 each on average. These counts move charge from anions to cations, so they compare only between sites with like neighbours, and to about 0.03 electron. In our tests an imbalance of under 0.2 electron followed the gradient poorly.", "At Ca and Ni, a coarser mesh of k-points may change the gradient by up to a quarter, or by 0.04 × 10²¹ V/m² where it is small.", "Where the asymmetry is near 1, Vzz's sign and axis say little."]}, "run_times": {"this_property": ["Our DFT code, r²SCAN single point with electric field gradients, 2 runs (12 atoms): 12 s (480 k-points) and 23 s (1,080 k-points) on 16 vCPUs (AMD EPYC).", "Our DFT code, r²SCAN single point (12 atoms, 480 k-points): 17 s on 16 vCPUs (AMD EPYC).", "Together these used 14 vCPU-minutes."]}}